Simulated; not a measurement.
{"formula": "SrRhPdGa2", "space_group": "I-4m2", "property": "plasma frequency and Fermi velocity", "method": {"name": "r²SCAN", "program": "The DFT code and BoltzTraP2 26.3.1", "known_error": "In our tests on 28 metals, its plasma frequencies missed the measured ones by 13% in the median and were mostly too high, most of all in the magnets Fe and FeSn, at 1.7 and 2.6 times the measured."}, "notes": ["BoltzTraP2 interpolated the bands from 444 irreducible k-points. The sums over the Fermi surface are at 300 K, without spin–orbit coupling. The plasma frequency is Drude's, unscreened. All electrons are taken to have one mean free path λ, which isn't calculated. Correlations that make electrons heavier are left out."], "values": {"plasma_frequency_eV": 4.53, "rms_fermi_velocity_1e5_m_per_s": 6.27, "resistivity_times_mean_free_path_1e-16_ohm_m2": 16.6, "lowest_plasma_frequency_eV": 4.03, "highest_plasma_frequency_eV": 5.41, "resistivity_times_mean_free_path_along_best_axis_1e-16_ohm_m2": 13.0, "resistivity_times_mean_free_path_along_worst_axis_1e-16_ohm_m2": 19.3}, "structure": {"cell": {"a": 4.252, "c": 10.811}, "sites": [["Sr", "2a", 0, 0, 0], ["Rh", "2c", 0, 0.5, 0.25], ["Pd", "2d", 0, 0.5, 0.75], ["Ga", "4e", 0, 0, 0.3689]], "relaxed_in": "r²SCAN", "starting_structure": "a calculated one from the Alexandria database"}, "ground_state": {"method": "r²SCAN", "program": "dft", "energy_above_hull_meV_per_atom": 20, "magnetic_order": "none"}, "notes_on_the_results": {"notes": ["The plasma frequency is 4.03 eV in the ab plane and 5.41 along c, with a root mean square of 4.53. On their own k-mesh, these sums have 0.39 states per eV and atom at the Fermi level.", "The resistivity times λ is 19.3 × 10⁻¹⁶ Ω m² in the ab plane and 13.0 along c, with a harmonic mean of 16.6."]}, "run_times": {"this_property": ["r²SCAN single point with band energies, 4 runs (5 atoms, 512 k-points): from 20 s (bands at 89 k-points) to 41 s (bands at 320 k-points) on 4 vCPUs (AMD EPYC), summing to 2.0 min.", "r²SCAN single point with band energies (5 atoms, 512 k-points, bands at 444 k-points): 14 s on 16 vCPUs (AMD EPYC).", "BoltzTraP2, band interpolation and Boltzmann transport, 3 runs (5 atoms, 5 bands): from 6 s (89 irreducible k-points) to 8 s (444 irreducible k-points) on 4 vCPUs (AMD EPYC), summing to 21 s.", "Together these used 13 vCPU-minutes."]}}